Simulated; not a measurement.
{"formula": "LaAuIn3", "space_group": "I4mm", "property": "optical response and colour of a metal", "method": {"name": "r²SCAN", "program": "dft", "known_error": "In our tests on 21 metals, its reflectance near 633 nm missed the measured one by 4 percentage points in the median, but by 19 to 28 in copper, TiN and AuAl₂, and in an earlier test by 38 in VN."}, "notes": ["The spectrum is that of independent particles, without local fields or spin–orbit coupling. The free electrons' damping isn't calculated, but taken as 0.1 eV. The transitions between bands are smeared by 0.1 eV, and their lifetimes, which would smooth peaks and dips, are left out.", "A reflectance is a flat surface's at normal incidence, and the colour is that of its mirror reflection in daylight. They and ε are means over polarisations. The film is free-standing and has that mean ε, and the sunlight is AM1.5G. The sphere is far smaller than the wavelength, and a value for a range is a mean over photon energy. The dip is the lowest clear local minimum from 390 to 750 nm, and its place is only rough.", "r²SCAN puts the filled d bands of Au too high, so any transitions from them begin too low, in a true metal by some tenths of an eV. r²SCAN misplaces the f levels of La, so the transitions from or to them are unreliable.", "The lowest plasmon is taken as the first energy at which ε₁ rises through zero with an ε₂ under 2, or under 5 if that zero is sharp. The strongest peak of energy loss can lie far higher. Over 8 eV ε₁ often grazes zero, so the plasmon can be many eV wide, and another zero could have counted. Its energy hasn't been tested against measurement."], "values": {"unscreened_plasma_energy_of_free_electrons_eV": 3.79, "least_unscreened_plasma_energy_over_polarisations_eV": 2.53, "polarisation_of_plasmon_and_onset": "across c", "lowest_plasmon_eV": 11.49, "interband_onset_eV": null, "reflectance_percent": {"450 nm": 58, "550 nm": 58, "633 nm": 60, "650 nm": 61}, "permittivity_at_633_nm": {"ε1": -3.4, "ε2": 26}, "dip_in_reflectance": {"wavelength_nm": 520, "reflectance_percent": 58}, "interband_ε2": {"0.5 eV": 39, "0.75 eV": 59, "1 eV": 37, "1.25 eV": 31, "1.5 eV": 30, "2 eV": 24, "3 eV": 18, "5 eV": 4.9}, "plasmonic_quality_−ε1/ε2_at_633_nm": 0.13, "colour_CIELAB": {"L*": 81, "a*": 1, "b*": 0, "C*": 1}, "sunlight_absorbed_by_an_opaque_piece_percent": 39, "daylight_through_a_10_nm_film_percent": 19, "width_of_hyperbolic_range_eV": 0.0, "absorption_of_a_small_sphere_in_water_um2_per_um3": {"400 to 700 nm": 12, "700 to 1350 nm": 4.2}, "mean_interband_ε2_from_800_to_2500_nm": 40}, "structure": {"cell": {"a": 4.577, "c": 12.156}, "sites": [["La", "2a", 0, 0, 0], ["Au", "2a", 0, 0, 0.3871], ["In", "2a", 0, 0, 0.604], ["In", "4b", 0, 0.5, 0.2577]], "relaxed_in": "r²SCAN", "starting_structure": "a guess, made by putting other elements into another crystal's structure, and relaxing or resizing it with learned potentials"}, "ground_state": {"method": "r²SCAN", "program": "dft", "energy_above_hull_meV_per_atom": 0, "magnetic_order": "none"}, "notes_on_the_results": {"notes": ["The free electrons' plasma energy is 3.79 eV (4.3 across c and 2.5 along c). The plasmon is given for light polarised across c, where the crystal conducts best. That polarisation's ε₁ first rises through zero at 0.52 eV, but with an ε₂ of 49 that is too damped to count as a plasmon. The lowest zero that is sharp, or has little loss, is the plasmon at 11.49 eV.", "Up to 8 eV, the mean ε₂ of the transitions between bands has a local peak of 59 at 0.7 eV. For light polarised across c, the ε₂ of the transitions between bands is already over 1 at 0.3 eV, the lowest energy that is looked at, so no onset is given. A clear window, in which it stays under 1 just above the plasmon, is looked for only where the plasmon lies under 5 eV.", "At 633 nm, by axis, ε is −5.4 + 26i across c and 0.47 + 25i along c. Depending on the polarisation, it reflects 62% across c and 57% along c, a contrast of 4 points by the unrounded values.", "The absorption of a small sphere of it in water has no strong, clear peak between 0.5 and 5 eV, but rises to 94 μm² per μm³ by 5 eV. The sphere's plasmon needs ε₁ near −3.5 and a small ε₂.", "From 1.68 eV to 2.44 eV, ε₁ is negative for one polarisation and positive for another, and that is the widest of several such stretches. But to count as hyperbolic it has to be larger in size than ε₂ in both, and no such range is 0.05 eV wide. Within that stretch it comes nearest at 1.84 eV, where ε is −5.5 + 30i across c and 1.2 + 26i along c."]}, "run_times": {"this_property": ["r²SCAN single point with independent-particle optics (5 atoms, 512 k-points, 83 bands, k·p interpolation between the k-points): 72 s on 4 vCPUs (AMD EPYC)."]}}